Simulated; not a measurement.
{"formula": "BiTiTaO6", "space_group": "P-31c", "property": "surface energy and band edges", "of": {"face": "(0 0 0 1)", "termination": "half a plane of Bi, with 3 O at 1.40 Å beneath it as cut"}, "method": {"name": "r²SCAN on a slab, with HSE06 for the band edges that are marked so", "program": "dft", "known_error": "In our tests on ten faces, ionisation energies were on average 0.4 eV off in HSE06 and 0.8 in r²SCAN, and up to 1.1 and 1.7 too low (MgO), and seven faces' affinities 0.3 and 0.4 eV off on average, and up to 0.9 and 1.2; the surface energy is untested."}, "notes": ["The cut leaves half of one plane on each side, and a face that ends in a whole plane can have very different values.", "The cut breaks 12.7 Bi–O (2.38 Å) bonds per nm², for the two new faces together.", "The slab is bare and stoichiometric. A learned potential (PET-OMat) chose its cut and starting positions, from which r²SCAN relaxed it, with its middle held. A reconstruction may have been missed.", "The remaining notes are on the crystal's structure and ground state.", "With spin–orbit coupling a gap in r²SCAN is usually too narrow, so it needn't be nearer the real one than the gap without."], "structure": {"cell": {"a": 5.217, "c": 9.897}, "sites": [["Bi", "2b", 0, 0, 0], ["Ti", "2c", "1/3", "2/3", 0.25], ["Ta", "2d", "2/3", "1/3", 0.25], ["O", "12i", 0.0032, 0.3707, 0.1413]], "relaxed_in": "r²SCAN", "starting_structure": "a calculated one from the Alexandria database", "slab": {"atoms": 108, "thickness_A": 29.7, "surface_cell": {"a": 5.22, "b": 9.04, "gamma": 90.0}}}, "values": {"surface_energy_J_per_m2": 0.49, "ionisation_energy_eV": 4.89, "electron_affinity_eV": 2.78, "ionisation_energy_hse06_eV": 5.31, "electron_affinity_hse06_eV": 2.33, "gap_at_face_eV": 2.12, "tensile_surface_stress_averaged_over_directions_N_per_m": -0.9, "outer_atoms_move_out_from_slab_middle_A": {"Bi": -0.39}}, "ground_state": {"method": "r²SCAN", "program": "dft", "energy_above_hull_meV_per_atom": 21, "magnetic_order": "none"}, "notes_on_the_results": {"notes": ["The values leave out spin–orbit coupling, which takes the crystal's gap from 2.12 to 1.85 eV, and can move both band edges.", "The remaining notes are on the crystal's structure and ground state.", "Without spin–orbit coupling, a wide gap in r²SCAN of an oxide of Bi is typically within about 10% of the measured edge of absorption."]}, "run_times": {"this_property": ["The learned potential PET-OMat, first guess at the structure, which DFT may not use (18 atoms): 8 s on 4 vCPUs (AMD EPYC).", "The learned potential PET-OMat, screening and relaxations of candidate slabs, 3 runs (at most 128 atoms): from 2.3 min (1 face) to 12 min (13 faces) on 16 vCPUs (AMD EPYC), summing to 18 min.", "r²SCAN relaxation in a fixed cell, 8 runs (8 k-points, cell with vacuum): from 32 s (54 atoms, 8 steps) to 1.7 min (108 atoms, 8 steps) on 16 vCPUs, summing to 8.3 min.", "r²SCAN single point, 13 runs: from 11 s (36 atoms, 36 k-points) to 1.9 min (108 atoms, 8 k-points, cell with vacuum) on 16 vCPUs, summing to 6.9 min.", "r²SCAN single point, 2 runs (18 atoms): 13 s (64 k-points) and 16 s (72 k-points) on 4 vCPUs (Intel Xeon).", "r²SCAN single point with band energies, 4 runs (bands at 22 k-points, cell with vacuum): from 61 s (90 atoms, 12 k-points) to 1.9 min (108 atoms, 8 k-points) on 16 vCPUs (AMD EPYC), summing to 6.1 min.", "r²SCAN single point with band energies, 2 runs (18 atoms, 48 k-points, bands at 1 k-point): 6 s each on 4 vCPUs (Intel Xeon).", "HSE06 single point with band energies (18 atoms, 48 k-points, bands at 1 k-point): 15 s on 16 vCPUs (AMD EPYC).", "HSE06 single point, 4 runs (cell with vacuum): from 76 s (54 atoms, 6 k-points) to 1.9 min (72 atoms, 6 k-points) on 16 vCPUs, summing to 6.2 min.", "Together these used 12 vCPU-hours.", "These runs were for 4 cuts of its faces together."]}}